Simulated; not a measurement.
{"formula": "YScAu2Ga2", "space_group": "P-3m1", "property": "Bader charges", "method": {"name": "r²SCAN, with Bader's analysis of the density", "program": "our DFT code", "known_error": "In our tests on over 100 crystals, our DFT code's and VASP's mean charges of an element differed by 0.01 e in the median, and by about 0.3 e at most, in perchlorates, where our DFT code's match a calculation with all the electrons."}, "notes": ["A Bader charge is not an oxidation state: in a salt it's usually smaller, and in an alloy it also counts how the atoms share the space.", "Our own script averages the atoms' charges, and gives any maximum of the density on a bond between two like atoms of a non-metal or metalloid to those atoms.", "Electrons between the atoms, as in an electride, count as an atom's unless the density has a maximum there.", "The values leave out spin–orbit coupling."], "values": {"mean_charges_e": {"Y": 1.8, "Sc": 1.61, "Au": -1.62, "Ga": -0.09}, "mean_basin_volumes_Å3": {"Y": 16.0, "Sc": 11.0, "Au": 27.4, "Ga": 17.7}}, "structure": {"cell": {"a": 4.434, "c": 6.888}, "sites": [["Y", "1a", 0, 0, 0], ["Sc", "1b", 0, 0, 0.5], ["Au", "2d", "1/3", "2/3", 0.2796], ["Ga", "2d", "1/3", "2/3", 0.7163]], "relaxed_in": "r²SCAN", "starting_structure": "a calculated one from the Alexandria database"}, "ground_state": {"method": "r²SCAN", "program": "our DFT code", "energy_above_hull_meV_per_atom": 6, "magnetic_order": "none"}, "run_times": {"this_property": ["Our DFT code, r²SCAN single point with Bader charges (6 atoms, 847 k-points): 16 s on 4 vCPUs (AMD EPYC)."]}}